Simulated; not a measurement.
{"formula": "Tl2NiCrF6", "space_group": "I4/mmm", "property": "refractive index and optical absorption", "method": {"name": "r²SCAN+U by independent particles, moved to HSE06's gap, without excitons, local fields, phonons or spin–orbit coupling", "program": "our DFT code", "known_error": "We have no test on magnets, and in our tests on 54 other crystals with direct gaps over 1.2 eV, it missed the refractive index measured below the gap by 3% on average."}, "notes": ["In a magnet one shift for all transitions is crude, and those within an ion's own shell, which colour many such crystals, are missing. If p, d or f levels of Tl form a band edge, spin–orbit coupling mixes them, which can brighten a weak or forbidden transition, though not one that parity forbids, and can shrink the spread between polarisations.", "Spin–orbit coupling, which is left out, narrows the band gap by an estimated 0.09 eV, and may move the onsets by as much.", "The onsets share the error of HSE06's gap. In our tests on 44 magnetic insulators of 3d metals, HSE06 missed the measured gap, mostly an edge of absorption, by 0.7 eV on average, and was usually too wide.", "The remaining notes are on the crystal's structure and ground state.", "In our tests on five chlorides and bromides, the gap in r²SCAN with a U was up to 1.5 eV too narrow. We have tested no fluoride, whose gap may be several eV too narrow.", "r²SCAN+U can choose the wrong magnetic order, or give one to a crystal that really has none."], "caution": "The crystal's structure or ground state is in some doubt; see the notes after the results.", "values": {"refractive_index_at_long_wavelengths": 1.86, "electronic_permittivity": 3.44, "refractive_index_at_589_nm": 1.93, "refractive_index_at_589_nm_by_polarisation": {"across c": 1.98, "along c": 1.84}, "birefringence_at_long_wavelengths": 0.071, "birefringence_at_589_nm": 0.14, "abbe_number": null, "onset_of_direct_absorption_at_1_per_μm_eV": 2.81, "onset_above_band_gap_eV": 0.39, "onset_of_direct_absorption_at_10_per_μm_eV": 2.9, "direct_absorption_at_589_nm_per_μm": 0, "efficiency_of_an_ideal_solar_cell_0.5_μm_thick_by_direct_absorption_percent": 6.5}, "structure": {"cell": {"a": 5.95, "c": 8.084}, "sites": [["Tl", "4d", 0, 0.5, 0.25], ["Ni", "2a", 0, 0, 0], ["Cr", "2b", 0, 0, 0.5], ["F", "4e", 0, 0, 0.2547], ["F", "8h", 0.2408, 0.2408, 0]], "relaxed_in": "r²SCAN+U (U = 2.4 eV on Ni and 1 eV on Cr)", "starting_structure": "a calculated one from the Alexandria database"}, "ground_state": {"method": "r²SCAN+U", "program": "our DFT code", "energy_above_hull_meV_per_atom": 87, "magnetic_order": "antiferromagnetic"}, "repeats": [{"of": "an absorption spectrum", "report": ["Where the record gives no value, any figure that this repeat has for it isn't a value either.", "Optical spectrum by independent particles, in VASP with r²SCAN+U, on the structure that r²SCAN+U relaxed in our DFT code, without excitons, local fields, phonons or spin–orbit coupling. It takes from our DFT code what the highest bands add to ε₁. VASP's own direct gap at our DFT code's k-point is 1.23 eV, against 1.33 in our DFT code. VASP's spectrum is moved to the first run's gaps in HSE06, which weren't repeated here.", "It gives: Kane energy of the transition across the least direct gap, 0.00 eV; photon energy at which absorption reaches 1 per μm, 2.92 eV; height of the onset of absorption above the band gap, 0.50 eV; absorption coefficient at 589 nm, 0.00 per μm; spread of the onset of absorption between polarisations, 1.34 eV; refractive index at 589 nm, 1.91; birefringence at 589 nm, 0.108; electronic permittivity by independent particles, 3.40; long-wave birefringence by independent particles, 0.059; limiting solar efficiency of a film 500 nm thick, 5.2%.", "The following aren't converged in VASP, but are given, since they differ from our DFT code's by far more than they change between VASP's k-meshes: spread of the onset of absorption between polarisations (1.38 eV on the coarser mesh)."]}], "notes_on_the_results": {"notes": ["Every transition is moved up by 1.29 eV, which makes the least direct gap 2.62 eV, as in HSE06. The band gap in HSE06 is 2.41 eV, and without phonons nothing is absorbed between the two.", "The transition across r²SCAN+U's least direct gap is forbidden or nearly so: its Kane energy 2|p|²/m is under 0.01 eV. The first transition at that point whose mean Kane energy is 1 eV or more lies 2.53 eV higher.", "Some polarisation reaches 1 per μm at 2.79 eV, and at 5.03 eV all of them do, a spread of 2.25 eV. By axis, it is first reached at 2.79 eV across c and 5.03 eV along c. In between, the strongest absorption falls back to 0.50 per μm, at 3.86 eV.", "Up to 10 eV, the mean ε₂, smoothed by 0.1 eV, has peaks of 1.6 at 3.0 eV, 0.24 at 4.5 eV, 4.1 at 7.6 eV and 6.3 at 9.7 eV.", "The mean index rises by 0.1074 from 656 to 486 nm, for an Abbe number of 8.7, which doesn't count, since the crystal absorbs at or near those wavelengths.", "Sunlight (AM1.5G) offers 7.3 mA/cm² above the band gap of 2.41 eV, of which a film 500 nm thick on a mirror, with no reflection at its front, absorbs 3.4 by direct transitions. With only the radiative loss of a perfect absorber with that gap, a film's efficiency would be 6.5%.", "The remaining notes are on the crystal's structure and ground state.", "The lowest calculated mixture of competing phases rests on the fitted energy of Ni, with which that metal's compounds are usually off by 0.1 eV for each of its atoms, and seldom by over 0.3. Alloys and other metal-rich compounds of Ni are left out in r²SCAN+U, and one of them might lower the mixture."]}, "run_times": {"this_property": ["Our DFT code, HSE06 single point (20 atoms, 32 k-points, spin-polarised): 55 s on 16 vCPUs (Intel Xeon).", "Our DFT code, r²SCAN+U single point with independent-particle optics (20 atoms, 150 k-points, 75-point k-mesh for the optics, 181 bands, k·p interpolation between the k-points, spin-polarised): 97 s on 16 vCPUs (Intel Xeon).", "Our DFT code, r²SCAN+U single point with independent-particle optics (20 atoms, 150 k-points, 1 k-point for the optics, 47 empty bands, spin-polarised): 2.0 min on 16 vCPUs (Intel Xeon).", "Together these used 72 vCPU-minutes."]}}